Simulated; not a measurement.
{"formula": "Sc8AsTe4Se3", "space_group": "R-3m", "property": "orbital make-up of the electronic states", "method": {"name": "r²SCAN, with Löwdin's projections of the states", "program": "our DFT code", "known_error": "In our tests on 61 crystals, our DFT code and VASP agreed within 0.05 eV on a centre and 1 point on a share nine times in ten, but another choice of orbitals often changes a share by 10 to 60% of itself, and typically moves a centre by 0.1 eV, or by 0.3 for an early metal's d and 0.7 for a metal's p."}, "notes": ["Our DFT code projects the states on free atoms' orbitals, made orthogonal by Löwdin's method, and our own script averages over energy, so counts and shares are approximate.", "A shell's centre is the mean energy of the middle 80% of its filled states, over all its element's atoms, and its marks are the means around their 10% and 90% points. Its count includes its share of the bonds, so a formally empty shell has one too.", "Energies are from the Fermi level, and states are counted down to −17 eV. A shell may have gaps between its marks, so its centre is a mean and needn't be a level. Weight in a distant band can pull a mark far out, and the centre too.", "Densities of states are of both spins, and are converged to about 5%, except beside narrow peaks and in dips. Those at the Fermi level are averaged over about 0.1 eV, so beside a steep edge they take in its tail.", "The rest of the states lies in shells that aren't named, such as most elements' outer s, or in no orbital, as between the atoms. Most metals' empty p shells aren't projected on, so their neighbours' counts and shares take in part of that weight.", "The d shell of Sc is wide enough to take in part of the neighbours' states, so its weight in the filled states and at the Fermi level can be too high.", "These states are calculated without spin–orbit coupling, which would split Se 4p and Te 5p."], "structure": {"cell": {"a": 7.979, "c": 19.931}, "sites": [["Sc", "6c", 0, 0, 0.2628], ["Sc", "18h", 0.1634, 0.8366, 0.0703], ["As", "3a", 0, 0, 0], ["Te", "3b", 0, 0, 0.5], ["Te", "9d", 0.5, 0, 0.5], ["Se", "9e", 0.5, 0, 0]], "relaxed_in": "r²SCAN", "starting_structure": "a calculated one from the Alexandria database"}, "values": {"filled_shells": {"Sc 3d": {"electrons_per_atom": 2.0, "centre_eV": -2.89, "lower_mark_eV": -7.9, "upper_mark_eV": -0.2}, "As 4s": {"electrons_per_atom": 1.6, "centre_eV": -11.85, "lower_mark_eV": -12.0, "upper_mark_eV": -11.3}, "As 4p": {"electrons_per_atom": 4.1, "centre_eV": -3.73, "lower_mark_eV": -5.5, "upper_mark_eV": -2.8}, "Te 5s": {"electrons_per_atom": 1.7, "centre_eV": -12.51, "lower_mark_eV": -13.0, "upper_mark_eV": -11.6}, "Te 5p": {"electrons_per_atom": 4.7, "centre_eV": -4.1, "lower_mark_eV": -5.9, "upper_mark_eV": -2.7}, "Se 4p": {"electrons_per_atom": 4.7, "centre_eV": -5.37, "lower_mark_eV": -6.4, "upper_mark_eV": -4.0}}, "states_at_the_fermi_level_per_eV_per_atom": 0.48, "mean_states_per_eV_per_atom_in_ranges_from_the_fermi_level": {"−1.5 to 0 eV": 0.29, "−0.3 to 0 eV": 0.48, "0 to 0.3 eV": 0.59, "0 to 1.5 eV": 1.25}, "shares_at_the_fermi_level_percent": {"Sc 3d": 88, "Te 5p": 4, "Se 4p": 1, "the rest": 6}, "states_at_the_fermi_level_per_eV_per_atom_of_its_element": {"Sc 3d": 0.85, "As 4s": 0.005, "As 4p": 0.037, "Te 5s": 0.004, "Te 5p": 0.071, "Se 4p": 0.032}}, "ground_state": {"method": "r²SCAN", "program": "our DFT code", "energy_above_hull_meV_per_atom": 47, "magnetic_order": "none"}, "notes_on_the_results": {"notes": ["Within 1.5 eV of the Fermi level the density of states, per eV and atom and averaged over about 0.1 eV, is highest (2.62) at +1.45 eV. Within 1.5 eV of the Fermi level it is lowest (0.020) at the lower end of that range."]}, "run_times": {"this_property": ["Our DFT code, r²SCAN single point with density of states (16 atoms, 6×6×6 k-mesh, 10×10×10 k-mesh for the density of states): 41 s on 16 vCPUs (AMD EPYC)."]}}